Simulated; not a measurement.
{"material": "amorphous SiO₂/largely crystalline HfO₂ with an oxide layer of 50% Ta and 50% Y, at 3.6×10¹⁴ cations/cm²", "family": "thinner and thicker dipole layers between amorphous silica and largely crystalline hafnia", "design": {"dopant": "Y", "codopant": "Ta", "share": 50, "cations": 4}, "added_cations_1e14_per_cm2": {"Ta": 1.81, "Y": 1.81}, "method": "Learned potentials made this structure. NEP89 quenched the two films, and PET-MAD relaxed them, and then, with every mass set to 25 u, melted the middle of the stack at 5000 K, held it at 3200 K for 4.5 ps, cooled it to 1400 K in 9 ps and then to 100 K, and relaxed it. r²SCAN at 500 eV (PAW, Γ point, dipole correction) then relaxed it for up to 12 steps, towards 0.12 eV/Å. Atoms tagged 0 stayed where the potentials put them, and those tagged 2 moved as one body. The undoped stacks' and crystalline oxides' values were calculated beforehand in the DFT code, with the same PAW files. A threshold shift is the vacuum step of a blank, which is the same stack with a layer of HfO₂, less this stack's. The blank's layer has as many cations as this one. What HSE06 adds to the blank is taken from a blank with eight. No cell was tested for whether bonds still join the silica to the hafnia.", "check_against_measurements": "At this dose the method failed its check. With La, Al and Y, mean shifts from the blank were 0.165 V off, where predicting no shift gives 0.166, though the three came out in the measured order. From the stack with no layer, which wasn't the check's zero, they were 0.05 V off. The measured values were interpolated or scaled from other doses, and the other elements and quantities are unchecked at this one. Measured with Ta alone, in other stacks: about +0.1 V from a cap of unknown dose (Sato et al., VLSI Symposium 2008). Measured with Y alone, in other stacks: −0.14 V for 0.1 nm of its oxide, and −0.22 V for 0.7 nm (Zheng et al., IEEE Transactions on Electron Devices, 2022).", "limits": "There is no silicon channel, gate metal or fixed charge, and the layer was put at the interface by hand. The potentials have no explicit long-range electrostatics. PET-MAD's energies favour large dipoles more than r²SCAN's do, so it probably exaggerates differences between layers. The slab's free faces can set its gap. The melt's height is fixed by an assumed volume for each oxide, which the added thickness mostly repeats.", "note": "This is one small glass. Its step scatters from glass to glass by 0.6 to 1.2 V, depending on the layer, so only the mean of many is a prediction. A state's shares are as the DFT code divides it among the atoms, and another division would give other shares.", "zero_of_the_shifts": "The blank only adds HfO₂ to HfO₂, which should shift nothing, yet its vacuum step lies 0.21 ± 0.05 V from that of the stack with no layer, for an unknown cause. So the zero of these shifts is unsure by about that much, and those from the blank were mostly more negative than the measured ones. This layer's mean shift is negative from the blank and positive from the stack with no layer, so the calculation doesn't show which way it moves a threshold.", "threshold_shift_of_all_cells_V": {"mean": -0.13, "standard_error": 0.082, "cells": 127, "mean_from_the_stack_with_no_layer": 0.084}, "r2SCAN": {"vacuum_step_hafnia_less_silica_eV": -1.888, "slab_gap_eV": 4.091, "highest_filled_state_shares": {"O": 0.95, "Si": 0.01, "Hf": 0.03, "Y": 0.01, "Ta": 0.0}, "lowest_empty_state_shares": {"O": 0.41, "Si": 0.01, "Hf": 0.25, "Y": 0.01, "Ta": 0.33}, "threshold_shift_V": 0.665, "largest_force_left_eV_per_angstrom": 0.082, "dopants": {"Ta": {"effective_coordination_number": 3.9, "oxygen_bond_angstrom": 1.877, "share_of_its_oxygens_on_Si": 0.11, "share_of_its_oxygens_on_Hf": 0.89}, "Y": {"effective_coordination_number": 4.85, "oxygen_bond_angstrom": 2.233, "share_of_its_oxygens_on_Si": 0.55, "share_of_its_oxygens_on_Hf": 0.73}}, "Si_O_Si_bridges": 41, "oxygens_on_one_Si": 14, "O_O_bonds": 0}, "structure_from_the_learned_potentials": {"cell_angstrom": [10.5, 10.5, 28.0], "elements": "O O Si O Si O Si O O O O Si O Si O O Si O O O O O O Si O O O O Si O O O Si Si Si O O Si O O Si O Si O O Si Si O O Si O Si Si O Si Si O O O O O O O O O O O Si O O Si Si Hf O O Hf O Hf Hf O O O O O O Hf O Hf O O O O O Hf Hf O Hf Hf O O Hf Hf O O Hf Hf Hf O O Hf O Hf O O O O O O Hf Hf O O O Hf O Hf O O O O O O O O O O O O Hf O O O Hf Hf O Y Ta O O O O O O Ta O Y", "tags": "111000110001001010101111110011110111101001001100010100001011100110110101222222112212222211212222122111211211212111222212121211211121111121121121111111111111", "positions_angstrom": [[7.154, 3.024, 10.384], [1.538, 5.996, 12.07], [0.749, 7.138, 11.291], [10.055, 2.446, 8.977], [4.059, 4.326, 6.026], [10.076, 6.903, 7.818], [3.922, 6.766, 13.524], [8.151, 3.418, 18.818], [9.13, 8.247, 5.94], [6.52, 6.773, 7.781], [8.006, 0.011, 5.872], [5.58, 7.944, 11.524], [5.602, 4.932, 5.961], [1.937, 6.441, 5.719], [1.222, 7.344, 9.757], [5.473, 0.71, 6.609], [4.02, 3.925, 14.439], [7.048, 4.171, 8.013], [7.05, 7.365, 12.033], [9.766, 10.467, 7.725], [8.611, 0.743, 10.278], [5.58, 7.989, 9.912], [4.096, 0.098, 10.228], [3.272, 1.268, 9.496], [5.028, 4.82, 9.64], [9.65, 6.696, 11.456], [3.003, 5.303, 5.181], [2.064, 6.485, 7.344], [0.463, 3.005, 15.812], [7.966, 0.982, 14.972], [2.011, 3.986, 9.465], [0.916, 4.56, 15.415], [3.913, 1.186, 6.453], [8.148, 6.826, 10.915], [6.624, 4.329, 9.602], [5.32, 9.353, 12.226], [0.981, 8.577, 11.987], [9.46, 9.825, 6.235], [7.506, 5.481, 10.324], [7.665, 1.368, 8.066], [1.809, 9.397, 5.976], [8.164, 7.892, 9.686], [6.841, 5.403, 6.958], [6.835, 9.361, 7.985], [9.537, 0.417, 17.2], [0.885, 2.812, 9.924], [6.793, 7.977, 8.84], [0.389, 10.054, 5.451], [3.007, 0.001, 5.743], [4.775, 0.286, 11.717], [3.948, 2.685, 5.734], [3.645, 4.05, 9.076], [1.074, 7.456, 8.179], [0.328, 6.162, 5.414], [9.141, 1.09, 8.741], [9.542, 6.713, 6.292], [5.158, 2.829, 14.168], [3.537, 4.511, 7.507], [4.14, 2.62, 9.695], [6.173, 1.086, 11.615], [0.324, 3.222, 11.352], [3.166, 1.264, 7.898], [1.465, 8.93, 7.539], [1.757, 1.426, 10.031], [4.29, 7.098, 11.995], [2.218, 7.992, 5.214], [10.155, 2.578, 14.412], [7.601, 1.686, 11.176], [8.254, 5.712, 6.178], [10.071, 0.039, 13.695], [6.946, 0.243, 7.115], [9.145, 1.333, 13.884], [9.799, 8.79, 22.382], [2.795, 2.292, 20.813], [8.044, 4.696, 22.809], [8.048, 0.882, 21.294], [9.793, 2.294, 20.81], [4.546, 0.882, 21.297], [8.097, 4.592, 17.119], [1.042, 1.201, 19.075], [2.796, 7.54, 20.797], [1.047, 9.934, 22.814], [8.173, 8.654, 18.394], [8.05, 9.938, 22.815], [9.797, 5.013, 20.994], [6.298, 8.791, 22.386], [6.296, 10.267, 21.004], [1.049, 6.128, 21.277], [2.832, 6.597, 17.053], [1.067, 6.428, 19.254], [4.544, 9.938, 22.819], [3.126, 9.54, 17.878], [9.802, 7.54, 20.794], [2.798, 3.546, 22.395], [6.296, 3.549, 22.39], [8.045, 2.252, 22.766], [2.869, 1.478, 18.091], [9.795, 3.546, 22.392], [9.798, 10.267, 20.998], [2.644, 3.615, 18.142], [6.093, 1.6, 15.446], [6.945, 7.045, 15.441], [4.548, 2.25, 22.77], [9.852, 3.194, 16.99], [6.392, 7.349, 18.633], [1.047, 0.881, 21.292], [0.835, 9.031, 13.849], [0.73, 8.136, 17.503], [1.047, 7.492, 22.753], [9.798, 7.306, 18.702], [1.047, 4.69, 22.81], [3.189, 1.181, 14.616], [4.185, 4.536, 15.935], [1.564, 1.902, 16.207], [6.297, 5.014, 20.989], [8.05, 7.498, 22.748], [6.292, 2.293, 20.81], [2.799, 5.01, 20.996], [2.531, 7.825, 18.656], [8.048, 6.131, 21.275], [5.2, 7.24, 14.489], [4.548, 4.695, 22.811], [8.042, 6.22, 19.148], [2.797, 8.789, 22.385], [5.912, 8.369, 16.984], [9.667, 1.931, 18.647], [1.043, 2.247, 22.767], [4.424, 6.553, 19.012], [9.747, 5.973, 17.185], [2.648, 3.111, 14.057], [6.299, 7.543, 20.796], [4.937, 0.018, 14.861], [6.506, 0.559, 17.215], [6.495, 5.96, 17.164], [5.265, 3.968, 18.626], [0.033, 7.482, 14.718], [4.55, 7.497, 22.748], [6.798, 3.063, 16.684], [0.886, 6.496, 16.114], [2.797, 10.265, 21.001], [7.972, 5.421, 15.213], [3.905, 5.16, 13.446], [4.547, 6.129, 21.275], [6.388, 2.22, 18.649], [4.572, 1.248, 19.137], [0.997, 4.226, 13.006], [8.017, 9.937, 16.959], [8.118, 8.685, 15.56], [8.002, 0.929, 19.215], [2.7, 7.47, 14.331], [4.084, 1.722, 16.453], [3.634, 0.881, 12.673], [8.411, 1.942, 12.577], [3.924, 4.849, 17.769], [2.231, 9.991, 14.926], [4.003, 8.827, 15.831]]}, "structure_after_r2SCAN": {"cell_angstrom": [10.5, 10.5, 28.0], "elements": "O O Si O Si O Si O O O O Si O Si O O Si O O O O O O Si O O O O Si O O O Si Si Si O O Si O O Si O Si O O Si Si O O Si O Si Si O Si Si O O O O O O O O O O O Si O O Si Si Hf O O Hf O Hf Hf O O O O O O Hf O Hf O O O O O Hf Hf O Hf Hf O O Hf Hf O O Hf Hf Hf O O Hf O Hf O O O O O O Hf Hf O O O Hf O Hf O O O O O O O O O O O O Hf O O O Hf Hf O Y Ta O O O O O O Ta O Y", "tags": "111000110001001010101111110011110111101001001100010100001011100110110101222222112212222211212222122111211211212111222212121211211121111121121121111111111111", "positions_angstrom": [[7.149, 3.002, 10.398], [1.552, 5.964, 12.046], [0.752, 7.114, 11.285], [10.055, 2.446, 8.977], [4.059, 4.326, 6.026], [10.076, 6.903, 7.818], [3.927, 6.72, 13.532], [8.136, 3.333, 18.852], [9.13, 8.247, 5.94], [6.52, 6.773, 7.781], [8.006, 0.011, 5.872], [5.587, 7.913, 11.526], [5.602, 4.932, 5.961], [1.937, 6.441, 5.719], [1.226, 7.349, 9.758], [5.473, 0.71, 6.609], [4.01, 3.874, 14.468], [7.048, 4.171, 8.013], [7.06, 7.349, 12.026], [9.766, 10.467, 7.725], [8.615, 0.727, 10.272], [5.583, 7.986, 9.916], [4.089, 0.089, 10.238], [3.27, 1.258, 9.496], [5.033, 4.802, 9.644], [9.655, 6.678, 11.45], [3.003, 5.303, 5.181], [2.064, 6.485, 7.344], [0.447, 2.942, 15.833], [7.966, 0.939, 14.974], [2.015, 3.972, 9.458], [0.904, 4.499, 15.449], [3.913, 1.186, 6.453], [8.155, 6.807, 10.907], [6.629, 4.309, 9.604], [5.29, 9.312, 12.234], [0.984, 8.536, 12.017], [9.46, 9.825, 6.235], [7.521, 5.454, 10.328], [7.665, 1.368, 8.066], [1.809, 9.397, 5.976], [8.164, 7.875, 9.682], [6.841, 5.403, 6.958], [6.835, 9.361, 7.985], [9.53, 0.335, 17.23], [0.889, 2.803, 9.924], [6.793, 7.977, 8.84], [0.389, 10.054, 5.451], [3.007, 0.001, 5.743], [4.778, 0.257, 11.72], [3.948, 2.685, 5.734], [3.648, 4.04, 9.074], [1.074, 7.456, 8.179], [0.328, 6.162, 5.414], [9.141, 1.09, 8.741], [9.542, 6.713, 6.292], [5.178, 2.805, 14.206], [3.537, 4.511, 7.507], [4.136, 2.61, 9.7], [6.186, 1.039, 11.62], [0.356, 3.2, 11.371], [3.166, 1.264, 7.898], [1.465, 8.93, 7.539], [1.754, 1.412, 10.027], [4.332, 7.022, 12.007], [2.218, 7.992, 5.214], [10.161, 2.511, 14.427], [7.606, 1.66, 11.178], [8.254, 5.712, 6.178], [10.069, -0.028, 13.719], [6.946, 0.243, 7.115], [9.151, 1.276, 13.888], [9.781, 8.718, 22.423], [2.778, 2.221, 20.854], [8.027, 4.625, 22.849], [8.03, 0.811, 21.334], [9.776, 2.223, 20.851], [4.529, 0.811, 21.337], [8.074, 4.512, 17.161], [1.028, 1.135, 19.118], [2.778, 7.469, 20.838], [1.03, 9.863, 22.855], [8.154, 8.578, 18.451], [8.033, 9.867, 22.855], [9.78, 4.942, 21.035], [6.28, 8.72, 22.427], [6.278, 10.196, 21.045], [1.031, 6.056, 21.317], [2.824, 6.552, 17.074], [1.055, 6.357, 19.295], [4.526, 9.866, 22.86], [3.11, 9.468, 17.913], [9.785, 7.469, 20.835], [2.78, 3.474, 22.436], [6.279, 3.478, 22.431], [8.027, 2.181, 22.806], [2.853, 1.409, 18.112], [9.778, 3.475, 22.433], [9.781, 10.196, 21.039], [2.654, 3.558, 18.182], [6.104, 1.539, 15.456], [6.942, 6.972, 15.476], [4.531, 2.179, 22.811], [9.833, 3.122, 17.012], [6.38, 7.282, 18.67], [1.03, 0.81, 21.333], [0.839, 8.966, 13.88], [0.707, 8.066, 17.556], [1.029, 7.42, 22.793], [9.779, 7.226, 18.745], [1.03, 4.619, 22.851], [3.19, 1.112, 14.639], [4.184, 4.487, 15.963], [1.545, 1.848, 16.257], [6.28, 4.942, 21.029], [8.032, 7.427, 22.788], [6.275, 2.222, 20.85], [2.781, 4.939, 21.037], [2.516, 7.752, 18.695], [8.03, 6.06, 21.315], [5.2, 7.154, 14.52], [4.531, 4.623, 22.851], [8.024, 6.151, 19.194], [2.779, 8.718, 22.425], [5.906, 8.306, 17.022], [9.656, 1.851, 18.67], [1.025, 2.176, 22.808], [4.406, 6.485, 19.053], [9.737, 5.894, 17.237], [2.644, 3.047, 14.111], [6.281, 7.472, 20.836], [4.93, -0.038, 14.899], [6.5, 0.497, 17.232], [6.494, 5.899, 17.203], [5.271, 3.906, 18.656], [0.048, 7.407, 14.751], [4.533, 7.426, 22.788], [6.772, 2.995, 16.72], [0.863, 6.425, 16.165], [2.779, 10.194, 21.042], [7.97, 5.355, 15.256], [3.832, 5.112, 13.482], [4.53, 6.058, 21.316], [6.369, 2.142, 18.676], [4.553, 1.186, 19.174], [1.018, 4.217, 13.019], [8.003, 9.861, 17.015], [8.118, 8.614, 15.614], [7.991, 0.844, 19.248], [2.715, 7.462, 14.312], [4.074, 1.655, 16.486], [3.653, 0.857, 12.698], [8.427, 1.891, 12.579], [3.929, 4.788, 17.8], [2.221, 9.938, 14.965], [3.989, 8.755, 15.869]]}, "run_times": ["melt and quench of 2 cells with the learned potential PET-MAD, 64 runs (156 atoms): 2,221 to 5,518 s each on 4 vCPUs (AMD EPYC, Intel Xeon).", "r²SCAN relaxation, 127 runs (156 atoms): 96 to 543 s each on 16 vCPUs (AMD EPYC, Intel Xeon).", "HSE06 single point, 4 runs (156 atoms): 345 to 803 s each on 16 vCPUs (AMD EPYC, Intel Xeon)."]}